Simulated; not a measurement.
{"formula": "LaRuGa5", "space_group": "P4/mmm", "property": "relaxed structure and formation energy", "method": {"name": "r²SCAN", "program": "dft", "known_error": "On alloys and other crystals with few anions or none in our tests, it missed measured formation enthalpies by 0.05 eV per atom and volumes by 1.5% on average. Its competing phases and elements may have used any of our builds. Put on one zero, their energies agreed within 0.13 meV per atom in nine of ten, but about one magnetic run in fifty ended in another state."}, "notes": ["A learned potential took the relaxation's first steps, and DFT finished it. No distortion of lower symmetry was looked for, except any that an order of spins or orbitals brings, so the crystal may be unstable against one.", "The hull is built from a list of measured and predicted phases of these elements, in the same method. Most of those were relaxed by a learned potential and then loosely by DFT, which in a few left the potential's cell as it was.", "In our tests the cohesive energies of 22 transition metals missed by 0.4 eV per atom on average, and a compound carries its elements' errors in proportion.", "The states at the Fermi level are averaged over about 0.1 eV.", "A label such as Ga1 counts that element's sites, in the structure's order.", "The formation energy is relative to double hcp La, hcp Ru and α-Ga.", "Our list of phases has no other structure of this formula, so none was compared."], "values": {"formation_energy_eV_per_atom": -0.482, "energy_above_hull_meV_per_atom": 100, "cohesive_energy_eV_per_atom": 3.97, "band_gap_eV": 0.0, "states_at_fermi_level_per_eV_per_atom": 0.32, "unenhanced_sommerfeld_coefficient_mJ_per_K2_per_mol_of_atoms": 0.75, "density_g_per_cm3": 7.15, "volume_Å3_per_atom": 19.51, "magnetic_order": "none", "dimensions_of_bonding": 3, "is_polar": false, "nearest_neighbours_Å": {"Ru–Ga": 2.56, "La–Ga": 3.11}, "neighbours": {"La": "12 Ga (4 at 3.11 and 8 at 3.13 Å) and 2 Ru at 3.53 Å", "Ru": "8 Ga at 2.56 Å and 2 La at 3.53 Å", "Ga1": "4 La at 3.11 Å and 8 Ga at 3.13 Å [cuboctahedron]", "Ga2": "2 Ru at 2.56 Å, 7 Ga (1 at 2.61, 4 at 3.11 and 2 at 3.13 Å) and 2 La at 3.13 Å"}, "lowest_mixture_of_other_formulas": [{"formula": "La3Ga8", "space_group": "Immm", "share_of_atoms": 0.524, "formation_energy_eV_per_atom": -0.727, "structure_is_from": "Alexandria"}, {"formula": "RuGa2", "space_group": "Fddd", "share_of_atoms": 0.286, "formation_energy_eV_per_atom": -0.439, "structure_is_from": "the Materials Project"}, {"formula": "RuGa3", "space_group": "P4_2/mnm", "share_of_atoms": 0.191, "formation_energy_eV_per_atom": -0.398, "structure_is_from": "the Materials Project"}], "energy_above_that_mixture_meV_per_atom": 100}, "structure": {"cell": {"a": 4.398, "c": 7.064}, "sites": [["La", "1a", 0, 0, 0], ["Ru", "1b", 0, 0, 0.5], ["Ga", "1c", 0.5, 0.5, 0], ["Ga", "4i", 0, 0.5, 0.3155]], "relaxed_in": "r²SCAN", "before_relaxation": {"source": "a calculated one from the Open Quantum Materials Database", "space_group": "P4/mmm", "cell": {"a": 4.42, "c": 7.11}, "sites": [["La", "1a", 0, 0, 0], ["Ru", "1b", 0, 0, 0.5], ["Ga", "1c", 0.5, 0.5, 0], ["Ga", "4i", 0, 0.5, 0.3139]]}}, "notes_on_the_results": {"notes": ["No lower state came from starting with parallel or opposed spins."]}, "run_times": {"relaxation_and_ground_state": ["The learned potential PET-MAD, first guess at the structure, which DFT may not use (7 atoms): 9 s on 4 vCPUs (AMD EPYC).", "r²SCAN single point, 8 runs: from 7 s (7 atoms, 256 k-points, light settings) to 17 s (14 atoms, 128 k-points, spin-polarised, light settings) on 4 vCPUs (AMD EPYC), summing to 95 s.", "r²SCAN single point (14 atoms, 128 k-points, spin-polarised, light settings): 8 s on 16 vCPUs (AMD EPYC).", "r²SCAN relaxation (7 atoms, 294 k-points, 5 steps): 12 s on 4 vCPUs (AMD EPYC).", "r²SCAN relaxation (7 atoms, 640 k-points, 4 steps): 8 s on 16 vCPUs (AMD EPYC).", "r²SCAN single point with band energies (7 atoms, 384 k-points, bands at 165 k-points): 13 s on 4 vCPUs (AMD EPYC).", "Together these used 13 vCPU-minutes."]}}